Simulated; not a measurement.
{"formula": "BaPt3P", "space_group": "P4/nmm", "property": "plasma frequency and Fermi velocity", "method": {"name": "r²SCAN", "program": "The DFT code and BoltzTraP2 26.3.1", "known_error": "In our tests on 28 metals, its plasma frequencies missed the measured ones by 13% in the median and were mostly too high, most of all in the magnets Fe and FeSn, at 1.7 and 2.6 times the measured."}, "notes": ["BoltzTraP2 interpolated the bands from 115 irreducible k-points. The sums over the Fermi surface are at 300 K, without spin–orbit coupling. The plasma frequency is Drude's, unscreened. All electrons are taken to have one mean free path λ, which isn't calculated. Correlations that make electrons heavier are left out."], "values": {"plasma_frequency_eV": 3.57, "rms_fermi_velocity_1e5_m_per_s": 4.52, "resistivity_times_mean_free_path_1e-16_ohm_m2": 19.2, "lowest_plasma_frequency_eV": 3.49, "highest_plasma_frequency_eV": 3.74, "resistivity_times_mean_free_path_along_best_axis_1e-16_ohm_m2": 15.9, "resistivity_times_mean_free_path_along_worst_axis_1e-16_ohm_m2": 21.4}, "structure": {"origin_choice": 2, "cell": {"a": 5.979, "c": 5.451}, "sites": [["Ba", "2a", 0.75, 0.25, 0], ["Pt", "2c", 0.25, 0.25, 0.1338], ["Pt", "4e", 0, 0, 0.5], ["P", "2c", 0.25, 0.25, 0.7126]], "relaxed_in": "r²SCAN", "starting_structure": "a calculated one, made by putting other elements into a structure from the Materials Project or the Crystallography Open Database and relaxing it with the learned potential PET-OMat"}, "ground_state": {"method": "r²SCAN", "program": "dft", "energy_above_hull_meV_per_atom": 35, "magnetic_order": "none"}, "notes_on_the_results": {"notes": ["The plasma frequency is 3.49 eV in the ab plane and 3.74 along c, with a root mean square of 3.57. On their own k-mesh, these sums have 0.47 states per eV and atom at the Fermi level.", "The resistivity times λ is 21.4 × 10⁻¹⁶ Ω m² in the ab plane and 15.9 along c, with a harmonic mean of 19.2."]}, "run_times": {"this_property": ["r²SCAN single point with band energies (10 atoms, 250 k-points, bands at 48 k-points): 17 s on 4 vCPUs (AMD EPYC).", "r²SCAN single point with band energies, 2 runs (10 atoms, 250 k-points): 11 s (bands at 115 k-points) and 13 s (bands at 320 k-points) on 16 vCPUs (AMD EPYC).", "BoltzTraP2, band interpolation and Boltzmann transport, 2 runs (10 atoms, 5 bands): 4 s (115 irreducible k-points) and 6 s (48 irreducible k-points) on 4 vCPUs (AMD EPYC).", "Together these used 8.2 vCPU-minutes."]}}